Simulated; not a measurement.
{"formula": "V2RuGe", "space_group": "Ama2", "property": "orbital make-up of the electronic states", "method": {"name": "r²SCAN, with Löwdin's projections of the states", "program": "our DFT code", "known_error": "In our tests on 61 crystals, our DFT code and VASP agreed within 0.05 eV on a centre and 1 point on a share nine times in ten, but another choice of orbitals often changes a share by 10 to 60% of itself, and typically moves a centre by 0.1 eV, or by 0.3 for an early metal's d and 0.7 for a metal's p."}, "notes": ["Our DFT code projects the states on free atoms' orbitals, made orthogonal by Löwdin's method, and our own script averages over energy, so counts and shares are approximate.", "A shell's centre is the mean energy of the middle 80% of its filled states, over all its element's atoms, and its marks are the means around their 10% and 90% points. Its count includes its share of the bonds, so a formally empty shell has one too.", "Energies are from the Fermi level, and states are counted down to −12 eV, or −17 for V 3d, Ge 4s and Ge 4p. A shell may have gaps between its marks, so its centre is a mean and needn't be a level. Weight in a distant band can pull a mark far out, and the centre too.", "Densities of states are of both spins, and are converged to about 5%, except beside narrow peaks and in dips. Those at the Fermi level are averaged over about 0.1 eV, so beside a steep edge they take in its tail.", "The rest of the states lies in shells that aren't named, such as most elements' outer s, or in no orbital, as between the atoms. Most metals' empty p shells aren't projected on, so their neighbours' counts and shares take in part of that weight."], "caution": "The crystal's structure or ground state is in some doubt; see the notes after the results.", "structure": {"cell": {"a": 4.673, "b": 6.759, "c": 6.72}, "sites": [["V", "4a", 0, 0, 0], ["V", "4b", 0.25, 0.1169, 0.3761], ["Ru", "4b", 0.25, 0.3686, 0.1237], ["Ge", "4b", 0.25, 0.251, 0.7464]], "relaxed_in": "r²SCAN", "starting_structure": "a calculated one, made by putting other elements into a structure from the Materials Project or the Crystallography Open Database and relaxing it with the learned potential PET-OMat"}, "values": {"filled_shells": {"V 3d": {"electrons_per_atom": 4.0, "centre_eV": -2.2, "lower_mark_eV": -4.9, "upper_mark_eV": -0.5}, "Ru 4d": {"electrons_per_atom": 7.4, "centre_eV": -3.45, "lower_mark_eV": -5.5, "upper_mark_eV": -1.3}, "Ge 4s": {"electrons_per_atom": 1.3, "centre_eV": -10.37, "lower_mark_eV": -11.1, "upper_mark_eV": -7.0}, "Ge 4p": {"electrons_per_atom": 3.1, "centre_eV": -4.46, "lower_mark_eV": -6.3, "upper_mark_eV": -1.8}}, "states_at_the_fermi_level_per_eV_per_atom": 0.56, "mean_states_per_eV_per_atom_in_ranges_from_the_fermi_level": {"−1.5 to 0 eV": 0.75, "−0.3 to 0 eV": 0.55, "0 to 0.3 eV": 0.63, "0 to 1.5 eV": 1.08}, "shares_at_the_fermi_level_percent": {"V 3d": 69, "Ru 4d": 21, "Ge 4p": 4, "the rest": 5}, "states_at_the_fermi_level_per_eV_per_atom_of_its_element": {"V 3d": 0.76, "Ru 4d": 0.47, "Ge 4s": 0.01, "Ge 4p": 0.1}}, "ground_state": {"method": "r²SCAN", "program": "our DFT code", "energy_above_hull_meV_per_atom": 14, "magnetic_order": "antiferromagnetic", "kind_of_order_is_decided_in_this_method": false}, "notes_on_the_results": {"notes": ["Within 1.5 eV of the Fermi level the density of states, per eV and atom and averaged over about 0.1 eV, is highest (1.87) at the upper end of that range. Within 1.5 eV of the Fermi level it is lowest (0.53) at −0.40 eV.", "The remaining notes are on the crystal's structure and ground state.", "The magnetic order is undecided, since the lowest states are too close to rank with confidence. DFT often gives a metal weak moments that the real one lacks, so this one's may not be real."]}, "run_times": {"this_property": ["Our DFT code, r²SCAN single point with density of states (8 atoms, 8×8×8 k-mesh, 14×14×14 k-mesh for the density of states, spin-polarised): 3.0 min on 16 vCPUs (AMD EPYC)."]}}